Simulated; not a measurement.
{"formula": "Ti3Bi", "space_group": "Cmcm", "property": "Bader charges", "method": {"name": "r²SCAN, with Bader's analysis of the density", "program": "our DFT code", "known_error": "In our tests on over 100 crystals, our DFT code's and VASP's mean charges of an element differed by 0.01 e in the median, and by about 0.3 e at most, in perchlorates, where our DFT code's match a calculation with all the electrons."}, "notes": ["Sites are numbered by element in the order of the structure's list, and are given only where an element's atoms differ by 0.05 e or more.", "A Bader charge is not an oxidation state: in a salt it's usually smaller, and in an alloy it also counts how the atoms share the space.", "Our own script averages the atoms' charges, and gives any maximum of the density on a bond between two like atoms of a non-metal or metalloid to those atoms.", "Electrons between the atoms, as in an electride, count as an atom's unless the density has a maximum there.", "The values leave out spin–orbit coupling.", "The remaining notes are on the crystal's structure and ground state.", "r²SCAN can give a metal moments that are too large, or that the real one lacks, and can choose the wrong order."], "caution": "The crystal's structure or ground state is in some doubt; see the notes after the results.", "structure": {"cell": {"a": 6.249, "b": 9.967, "c": 4.819}, "sites": [["Ti", "4c", 0, 0.1283, 0.25], ["Ti", "8g", 0.2412, 0.4098, 0.25], ["Bi", "4c", 0, 0.6695, 0.25]], "relaxed_in": "r²SCAN", "starting_structure": "a calculated one from the Open Quantum Materials Database"}, "values": {"mean_charges_e": {"Ti": 0.52, "Bi": -1.55}, "charges_of_unlike_sites_e": {"Ti1": 0.56, "Ti2": 0.49}, "mean_basin_volumes_Å3": {"Ti": 14.9, "Bi": 30.4}}, "ground_state": {"method": "r²SCAN", "program": "our DFT code", "energy_above_hull_meV_per_atom": 26, "magnetic_order": "antiferromagnetic"}, "notes_on_the_results": {"notes": ["The remaining notes are on the crystal's structure and ground state.", "The crystal lies 26 meV per atom above another structure of this formula, one from our own calculations in space group C2/m.", "In its magnetic order, a distortion strains the crystal by up to 1.1% and shifts atoms by up to 0.05 Å, which is averaged out in the structure that is given."]}, "run_times": {"this_property": ["Our DFT code, r²SCAN single point with Bader charges (16 atoms, 280 k-points, spin-polarised): 3.0 min on 16 vCPUs (Intel Xeon)."]}}